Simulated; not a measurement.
{"formula": "TaNb6Al", "space_group": "Pm-3", "property": "optical response and colour of a metal", "method": {"name": "r²SCAN", "program": "dft", "known_error": "In our tests on 21 metals, its reflectance near 633 nm missed the measured one by 4 percentage points in the median, but by 19 to 28 in copper, TiN and AuAl₂, and in an earlier test by 38 in VN."}, "notes": ["The spectrum is that of independent particles, without local fields or spin–orbit coupling. The free electrons' damping isn't calculated, but taken as 0.1 eV. The transitions between bands are smeared by 0.1 eV, and their lifetimes, which would smooth peaks and dips, are left out.", "A reflectance is a flat surface's at normal incidence, and the colour is that of its mirror reflection in daylight. They and ε are means over polarisations. The film is free-standing and has that mean ε, and the sunlight is AM1.5G. The sphere is far smaller than the wavelength, and a value for a range is a mean over photon energy.", "The lowest plasmon is taken as the first energy at which ε₁ rises through zero with an ε₂ under 2, or under 5 if that zero is sharp. The strongest peak of energy loss can lie far higher. Over 8 eV ε₁ often grazes zero, so the plasmon can be many eV wide, and another zero could have counted. Its energy hasn't been tested against measurement."], "values": {"unscreened_plasma_energy_of_free_electrons_eV": 3.08, "lowest_plasmon_eV": 20.46, "interband_onset_eV": null, "reflectance_percent": {"450 nm": 60, "550 nm": 62, "633 nm": 65, "650 nm": 65}, "permittivity_at_633_nm": {"ε1": -7.7, "ε2": 31}, "interband_ε2": {"0.5 eV": 152, "0.75 eV": 99, "1 eV": 65, "1.25 eV": 47, "1.5 eV": 40, "2 eV": 30, "3 eV": 17, "5 eV": 11}, "plasmonic_quality_−ε1/ε2_at_633_nm": 0.25, "colour_CIELAB": {"L*": 83, "a*": 2, "b*": 3, "C*": 3}, "sunlight_absorbed_by_an_opaque_piece_percent": 33, "daylight_through_a_10_nm_film_percent": 16, "absorption_of_a_small_sphere_in_water_um2_per_um3": {"400 to 700 nm": 12, "700 to 1350 nm": 3.2}, "mean_interband_ε2_from_800_to_2500_nm": 73}, "structure": {"cell": {"a": 5.231}, "sites": [["Ta", "1a", 0, 0, 0], ["Nb", "6f", 0.2477, 0, 0.5], ["Al", "1b", 0.5, 0.5, 0.5]], "relaxed_in": "r²SCAN", "starting_structure": "a calculated one from the Alexandria database"}, "ground_state": {"method": "r²SCAN", "program": "dft", "energy_above_hull_meV_per_atom": 0, "magnetic_order": "none"}, "notes_on_the_results": {"notes": ["The mean ε₁ first rises through zero at 0.17 eV, but with an ε₂ of 378 that is too damped to count as a plasmon. The lowest zero that is sharp, or has little loss, is the plasmon at 20.46 eV.", "The mean ε₂ of the transitions between bands is already over 1 at 0.3 eV, the lowest energy that is looked at, so no onset is given. A clear window, in which it stays under 1 just above the plasmon, is looked for only where the plasmon lies under 5 eV.", "The absorption of a small sphere of it in water has no strong, clear peak between 0.5 and 5 eV, but rises to 47 μm² per μm³ by 5 eV. The sphere's plasmon needs ε₁ near −3.5 and a small ε₂."]}, "run_times": {"this_property": ["r²SCAN single point with independent-particle optics (8 atoms, 432 k-points, 78 empty bands): 3.4 min on 4 vCPUs (AMD EPYC)."]}}